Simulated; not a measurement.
{"formula": "ZrPtGa", "space_group": "P-62c", "property": "surface energy and work function", "of": {"face": "(1 0 -1 0)", "terminations": ["Zr, with Pt2Ga2 at 0.14 Å beneath it as cut", "2 Ga, with 2 Pt at 0.41 Å beneath it as cut"]}, "method": {"name": "r²SCAN on a slab", "program": "dft", "known_error": "In our r²SCAN tests, work functions were 0.2 eV too low on average and up to 0.7 (37 faces of 16 crystals), and five elements' mean surface energies within 21% of measurement; compounds' are untested."}, "notes": ["The surface stress is rough: in our test on one face of a metal, it went from 0.8 to 1.9 N/m with the mesh and the thickness.", "The cut breaks 15.7 Zr–Ga (3.01 to 3.15 Å), 11.8 Pt–Ga (2.61 to 2.67 Å), 11.8 Zr–Pt (2.79 to 2.88 Å) and 3.9 Zr–Zr (3.58 Å) bonds per nm², for the two new faces together.", "The slab's two sides differ, so its energy and stress are their means, and any pair of numbers is in the order of the terminations.", "The slab is bare and stoichiometric. A learned potential (PET-OMat) chose its cut and starting positions, from which r²SCAN relaxed it, with its middle held. A reconstruction may have been missed, and no other thickness was tried.", "The values leave out spin–orbit coupling."], "values": {"mean_surface_energy_J_per_m2": 1.99, "work_function_eV": [4.21, 4.71], "mean_tensile_surface_stress_averaged_over_directions_N_per_m": 2.1, "outer_atoms_move_out_from_slab_middle_A": [{"Zr": -0.14}, {"Ga": 0.05}]}, "structure": {"cell": {"a": 7.156, "c": 7.122}, "sites": [["Zr", "6h", 0.0219, 0.4087, 0.25], ["Pt", "2b", 0, 0, 0.25], ["Pt", "4f", "1/3", "2/3", 0.5316], ["Ga", "6g", 0.7332, 0, 0]], "relaxed_in": "r²SCAN", "starting_structure": "a calculated one from the Materials Project", "slab": {"atoms": 36, "thickness_A": 12.4, "surface_cell": {"a": 7.12, "b": 7.16, "gamma": 90.0}}}, "ground_state": {"method": "r²SCAN", "program": "dft", "energy_above_hull_meV_per_atom": 0, "magnetic_order": "none"}, "notes_on_the_results": {"notes": ["Another cut of this face gives 2.04 J/m², as the mean of its two sides.", "Another cut of this face gives 2.11 J/m².", "The remaining notes are on the crystal's structure and ground state.", "Spin–orbit coupling takes the ground state's density of states at the Fermi level from 0.36 to 0.27 per eV per atom."]}, "run_times": {"this_property": ["The learned potential PET-OMat, first guess at the structure, which DFT may not use (18 atoms): 7 s on 4 vCPUs (Intel Xeon).", "The learned potential PET-OMat, screening and relaxations of candidate slabs, 3 runs (at most 112 atoms): from 70 s (1 face) to 3.3 min (12 faces) on 16 vCPUs (AMD EPYC), summing to 5.8 min.", "r²SCAN relaxation in a fixed cell, 5 runs (cell with vacuum): from 39 s (36 atoms, 36 k-points, 5 steps) to 3.9 min (90 atoms, 12 k-points, 6 steps) on 16 vCPUs (AMD EPYC), summing to 11 min.", "r²SCAN single point, 2 runs: 8 s (18 atoms, 780 k-points) and 9 s (90 atoms, 30 k-points, cell with vacuum) on one H100 GPU.", "r²SCAN single point, 7 runs: from 25 s (18 atoms, 640 k-points) to 3.0 min (72 atoms, 32 k-points, cell with vacuum) on 16 vCPUs, summing to 10 min.", "Together these used 7.2 vCPU-hours and 17 s of an H100.", "These runs were for 5 cuts of its faces together."]}}